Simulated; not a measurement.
{"property": "binding of a point defect to a dislocation", "host": "GaAs", "host_structure": "zinc-blende", "dislocation": "Frank partial of vacancy type", "burgers_vector": "1/3⟨111⟩, 3.27 Å long", "line": "⟨110⟩", "fault_plane": "{111}", "core": "As core", "form": "a bonding that the learned potential proposed, split or spread over 10 Å", "defect": "B in place of Ga", "series": ["Substitutes for Ga, and its vacancy, at the Frank partial of vacancy type (As core) in GaAs, by defect", "B in place of Ga at the dislocations of GaAs, by dislocation"], "definition": "The defect's energy in the perfect crystal less that at its best place found at the core, each over the same cell without it, so that a positive value means attraction. The defect is defined by the atoms added and removed, and may take any shape. The main value has the Fermi level 58% of the way up each method's own gap, which is about as near to the middle as the clean cores stay neutral in both r²SCAN and HSE06, and on each side the charge that HSE06 makes stable there, among those found. The cores' own bands keep their filling.", "cell": "A periodic cell of 616 atoms, 16.0 Å long along the line, has two straight dislocations of opposite sign, joined by a ribbon of intrinsic stacking fault. Each lies 18 Å from the nearest other, and the cell was strained to cancel its mean stress, except along the line. The two cores are chemically unlike, and can carry opposite charges, which shifts each one's electrostatic potential. One dislocation takes the defect.", "method": "Plane-wave PAW DFT in our DFT code, at 0 K, with no vibrations or spin–orbit coupling. Every run has a cutoff of 330 eV (the middle of its fade, and below the program's default for many elements), with our DFT code's larger frozen core for As, and Gaussian smearing of 0.01 eV. r²SCAN relaxed the structures, at its own lattice. The values in HSE06 and a dielectric-dependent r²SCAN hybrid (8.6% exact exchange, which is 1/ε∞ in r²SCAN) are single points on those. Each supercell's energy follows our DFT code's search for lower electronic states, magnetic ones included. The reference is a perfect supercell of 576 atoms with the same length along the line. Forces are under 0.02 eV/Å, at the k-point (¼, ¼, ¼). Charged cells have Kumagai and Oba's correction, with r²SCAN's static permittivity (a mean of 13.7), and the two cells are aligned by the potential at the atoms farthest from the cores. A charge counts only where our own test finds its carriers bound to the defect, and not spread through the cell or along a core. A carrier that only a hybrid's own relaxation would trap is missed.", "search": "At the core the learned potential PET-MAD made 63 relaxations, from unlike sites and from random leaps. At each charge of the main search another learned potential relaxed 43 starts. DFT relaxed 33 structures: the lowest of those and some sites picked for their strain or bonding, and at other charges its own lowest and some with a bond opened. The perfect crystal was searched likewise, with 3 in DFT.", "known_errors": "This kind of calculation missed its small check against measurements. In Si, r²SCAN binds neutral O 44% and neutral B 90% more strongly than measured, and neutral Au 53% more weakly, though measurements average over sites. A weaker check of sites, mostly against images of nitride alloys, passed with 9 of 10: in eight cases in GaN, AlN and diamond (four from one experiment) r²SCAN puts the solute on the observed side of the core, as its size alone would, and in GaN it picks the dislocation that gathers more Al, but not the one that gathers more Mg. Binding energies in other hosts, and the charge levels, are unchecked. In 15 repeats, a cell with 1.8 times the atoms changed r²SCAN's binding by 0.025 eV (3%) on average, and by up to 0.08 eV (20%) for a charged dopant in GaAs. In 5, a longer line changed it by 0.016 eV (1%) on average. In 29 random cases, two searches from different seeds, one twice as wide and neither with exchanges of atoms, gave main values within 0.05 eV in 25. For a vacancy and an interstitial in SiC they differed by 0.6 and 0.7 eV (19 and 66%). In 6 cases the energy at some charge differed by over 0.1 eV, so the other charges and the levels are less sure. On 67 bindings in 14 semiconductors, r²SCAN in VASP differed by 0.024 eV (2%) on average, and at most by 0.18 eV (43%), for Cu in InP. That leaves out five in which VASP ended in another spin state, and those in which it gave no value. In 58 tests of r²SCAN, PBEsol and RPBE on small cells, these settings gave forces within 0.5% of those at 600 eV with the default cores.", "doubts": ["Some of these results are doubtful; see the notes after them."], "charge": {"at_the_core": 0, "in_the_perfect_crystal": 0}, "binding_energy_eV": {"r²SCAN": 0.43, "HSE06": 0.44, "dielectric-dependent r²SCAN hybrid": 0.45}, "agreement": "All find attraction. They span 0.02 eV, or 5% of their mean size.", "by_charge": {"+2": {"r²SCAN at the core": "4 As at 2.10–2.34 Å, 0.0 μB, but not stable while the clean core is neutral, so the core itself may hold these carriers", "r²SCAN in the perfect crystal": "leaves holes in a band"}, "+1": {"r²SCAN at the core": "4 As at 2.10–2.16 Å, 1.0 μB, but not stable while the clean core is neutral, so the core itself may hold these carriers", "r²SCAN in the perfect crystal": "not calculated"}, "0": {"r²SCAN at the core": "4 As at 2.09–2.18 Å, 0.0 μB", "r²SCAN in the perfect crystal": "4 As at 2.17 Å, 0.0 μB", "binding_eV": {"r²SCAN": 0.43, "HSE06": 0.44}}, "−1": {"r²SCAN at the core": "4 As at 2.10–2.21 Å, 1.0 μB, but not stable while the clean core is neutral, so the core itself may hold these carriers", "r²SCAN in the perfect crystal": "not calculated"}, "−2": {"r²SCAN at the core": "4 As at 2.09–2.31 Å, 0.0 μB, but not stable while the clean core is neutral, so the core itself may hold these carriers", "r²SCAN in the perfect crystal": "leaves electrons in a band"}}, "charge_levels": {"about": "Transitions between the charges that count, in eV above the perfect crystal's valence edge, so with no shallow, hydrogen-like ones. HSE06 has only the charges that r²SCAN makes stable, or nearly so, in or near its gap, at the core or in the crystal. The core's are given only within the window in which the clean core stays neutral, as judged by the clean array's bands and by opening or forming a bond to trap two carriers, with like trials of one. Here it's narrowed by a deeper trap, which separate runs found by relaxing a guest's charged form without the guest.", "r²SCAN": {"crystal's_gap": 0.96, "in_the_perfect_crystal": "none found", "window": [0.5, 0.77], "at_the_core": "none found", "binding_eV_with_the_Fermi_level_at_the_window's_ends": [0.43, 0.43]}, "HSE06": {"crystal's_gap": 1.36, "in_the_perfect_crystal": "none found", "window": [0.74, 1.06], "at_the_core": "none found", "binding_eV_with_the_Fermi_level_at_the_window's_ends": [0.44, 0.44]}}, "by_place": {"about": "r²SCAN's binding at each unlike place that it relaxed, with the charge 0 there and in the perfect crystal.", "columns": ["x from the core's middle (Å)", "y", "the clean site's volume (% over the crystal's)", "nearest atoms", "binding (eV)"], "rows": [[3.7, -0.6, -4.8, "4 As at 2.09–2.18 Å", 0.43], [3.6, -0.6, -5.8, "4 As at 2.11–2.19 Å", 0.39], [2.6, 2.6, -5.1, "4 As at 2.09–2.23 Å", 0.37], [-1.9, 4.9, -2.4, "4 As at 2.07–2.33 Å", 0.26], [-0.3, 0.4, 2.6, "4 As at 2.09–2.30 Å", 0.25], [-1.3, 5.4, -2.4, "3 As at 2.01 Å", 0.22], [2.5, 2.4, -2.5, "4 As at 2.12–2.18 Å", 0.04], [10.6, 9.0, -0.2, "4 As at 2.16–2.18 Å", 0.02, "between the dislocations"], [-0.1, 2.0, 2.6, "3 As at 2.01–2.02 Å", 0.0], [-3.2, -3.4, 16.5, "3 As at 2.05–2.11 Å", -0.82], [1.2, -3.6, 2.2, "4 As at 2.09–2.21 Å", -0.83], [1.1, -3.4, 2.2, "4 As at 2.11–2.27 Å", -0.95]]}, "structures_in_r²SCAN": {"about": "Of the main states. Atoms are given in Å from the guest, with z along the line, and at the core y normal to {111}. The crystal's nearest neighbours are 2.45 Å apart. A Löwdin charge depends on its basis, and suits only a comparison of the two places.", "clean_core": {"period_ang": 8.02, "in_8.02_ang_of_line": {"rings_of_3_4_5_or_7_atoms": {"5": 7, "7": 7}, "atoms_without_their_four_usual_neighbours": {"As bonded to 1 As and 2 Ga": 1, "As bonded to 1 As and 3 Ga": 5, "As bonded to 3 Ga": 1}}, "shortest_and_longest_bonds_ang": {"Ga–As": [2.4, 2.64], "As–As": [2.52, 2.53]}, "least_and_greatest_bond_angle_deg": [88, 135]}, "at_the_core": {"ang_from_the_core's_middle": 3.7, "side": "the extra half-plane's (compressed)", "clean_site's_Voronoi_volume_percent_over_the_crystal's": -4.8, "clean_site's_neighbours": {"As": 4}, "electron's_potential_energy_at_the_clean_site_over_the_far_atoms'_eV": 0.25, "nearest_atoms": "4 As at 2.09–2.18 Å", "ang_off_its_site": 0.09, "host_atoms_that_moved_over_0.3_bonds": 0, "Lowdin_charge_e": -0.41, "moment_added_to_the_cell_muB": 0.0, "atoms": ["B 0.00 0.00 0.00", "As 0.06 2.09 0.09", "As 1.07 -0.73 -1.67", "As -2.04 -0.59 -0.45", "As 0.84 -0.69 1.89", "Ga -0.12 -0.02 -3.70", "Ga -1.18 2.84 2.06", "Ga -1.10 3.04 -1.84", "Ga -2.33 -2.90 0.19", "Ga 0.95 -3.15 -1.84", "Ga 3.22 -0.04 2.05", "As -2.44 -0.40 -2.96", "Ga 3.38 -0.05 -1.88", "Ga 2.28 3.12 0.06", "Ga 1.07 -3.11 2.06", "As -3.01 1.26 2.45", "Ga -3.97 0.92 0.28", "Ga -0.17 -0.04 4.14"]}, "in_the_perfect_crystal": {"nearest_atoms": "4 As at 2.17 Å", "ang_off_its_site": 0.0, "host_atoms_that_moved_over_0.3_bonds": 0, "Lowdin_charge_e": -0.37, "moment_added_to_the_cell_muB": 0.0, "relaxation_volume_from_the_cell's_pressure_ang3": -21.4, "atoms": ["B 0.00 0.00 0.00", "As 0.00 2.17 0.00", "As -2.04 -0.72 0.00", "As 1.02 -0.72 1.78", "As 1.02 -0.72 -1.78", "Ga -1.13 3.19 1.97", "Ga -1.13 3.19 -1.97", "Ga -3.39 0.00 1.97", "Ga -3.39 0.00 -1.97", "Ga 2.27 3.19 0.00", "Ga -2.25 -3.21 0.00", "Ga 1.13 -3.21 1.95", "Ga 1.13 -3.21 -1.95", "Ga 3.40 0.01 1.95", "Ga 3.40 0.01 -1.95", "Ga -0.01 0.00 3.93", "Ga -0.01 0.00 -3.93"]}}, "notes_on_the_results": {"doubts": ["With the guest replaced by Ga again, with or without one displaced atom put back on its site, the dislocation relaxed up to 0.28 eV below the clean cell in r²SCAN. In every method such a fall is taken off the binding of each state whose core has changed in that way, which the main one's hasn't. A state that is only about halfway there is unsure by the whole fall, and a level includes any difference between its two charges' falls."]}, "run_times": ["r²SCAN relaxation of the host alone in the dipole's cell, with a search for lower electronic states, in our DFT code (616 atoms): 56 s on one H200.", "a search of a defect's sites and shapes, with the learned potential PET-MAD, 2 runs (576 to 616 atoms): 163 to 173 s each on 16 vCPUs (Intel Xeon).", "r²SCAN relaxation of the defect in the dipole's cell, with a search for lower electronic states, in our DFT code, 33 runs (616 atoms): 54 to 380 s each on one H100.", "relaxations with a learned potential, and not DFT, 8 runs (576 to 616 atoms): 3 to 12 s each on one shared H100.", "r²SCAN relaxation of the host after the guest has left, in the dipole's cell, with a search for lower electronic states, in our DFT code, 7 runs (616 atoms): 57 to 83 s each on one H100.", "HSE06 single point of the defect in the dipole's cell, with a search for lower electronic states, in our DFT code, 4 runs (616 atoms): 118 to 135 s each on one H100.", "HSE06 single point of the host alone in the dipole's cell, with a search for lower electronic states, in our DFT code (616 atoms): 108 s on one H200.", "HSE06 single point of the host after the guest has left, in the dipole's cell, with a search for lower electronic states, in our DFT code, 2 runs (616 atoms): 119 to 120 s each on one H100.", "r²SCAN relaxation of carriers that the clean core traps, in the dipole's cell, with a search for lower electronic states, in our DFT code, 2 runs (616 atoms): 76 to 83 s each on one H200.", "HSE06 single point of carriers that the clean core traps, in the dipole's cell, with a search for lower electronic states, in our DFT code (616 atoms): 102 s on one H200.", "r²SCAN relaxation of carriers that the clean core traps, in the dipole's cell, with a search for lower electronic states, in our DFT code, 6 runs (616 atoms): 65 to 167 s each on one H100.", "HSE06 single point of carriers that the clean core traps, in the dipole's cell, with a search for lower electronic states, in our DFT code, 2 runs (616 atoms): 119 to 142 s each on one H100.", "dielectric-dependent r²SCAN hybrid single point of the defect in the dipole's cell, with a search for lower electronic states, in our DFT code (616 atoms): 156 s on one H100.", "dielectric-dependent r²SCAN hybrid single point of the host alone in the dipole's cell, with a search for lower electronic states, in our DFT code (616 atoms): 134 s on one H200.", "r²SCAN relaxation of the host alone in the perfect supercell, with a search for lower electronic states, in our DFT code (576 atoms): 41 s on one H100.", "r²SCAN relaxation of the defect in the perfect supercell, with a search for lower electronic states, in our DFT code, 3 runs (576 atoms): 44 to 61 s each on one H100.", "HSE06 single point of the defect in the perfect supercell, with a search for lower electronic states, in our DFT code (576 atoms): 99 s on one H100.", "HSE06 single point of the host alone in the perfect supercell, with a search for lower electronic states, in our DFT code (576 atoms): 87 s on one H200.", "dielectric-dependent r²SCAN hybrid single point of the defect in the perfect supercell, with a search for lower electronic states, in our DFT code (576 atoms): 127 s on one H100.", "dielectric-dependent r²SCAN hybrid single point of the host alone in the perfect supercell, with a search for lower electronic states, in our DFT code (576 atoms): 114 s on one H200."]}